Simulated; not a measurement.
{"formula": "V3Al", "space_group": "Fm-3m", "property": "relaxed structure and formation energy", "method": {"name": "r²SCAN", "program": "dft", "known_error": "On alloys and other crystals with few anions or none in our tests, it missed measured formation enthalpies by 0.05 eV per atom and volumes by 1.5% on average. Its competing phases and elements may have used any of our builds. Put on one zero, their energies agreed within 0.13 meV per atom in nine of ten, but about one magnetic run in fifty ended in another state."}, "notes": ["A learned potential took the relaxation's first steps, and DFT finished it. No distortion of lower symmetry was looked for, except any that an order of spins or orbitals brings, so the crystal may be unstable against one.", "The hull is built from a list of measured and predicted phases of these elements, in the same method. Most of those were relaxed by a learned potential and then loosely by DFT, which in a few left the potential's cell as it was.", "In our tests the cohesive energies of 22 transition metals missed by 0.4 eV per atom on average, and a compound carries its elements' errors in proportion.", "A label such as V1 counts that element's sites, in the structure's order.", "The formation energy is relative to bcc V and fcc Al.", "In an intermetallic compound, boride, carbide or silicide of a transition metal, the gap in r²SCAN can be too wide as well as too narrow.", "r²SCAN can choose the wrong magnetic order, or give one to a crystal that really has none."], "values": {"formation_energy_eV_per_atom": -0.278, "energy_above_hull_meV_per_atom": 0, "cohesive_energy_eV_per_atom": 4.68, "band_gap_eV": 0.39, "gap_is_direct": true, "least_direct_gap_eV": 0.39, "density_g_per_cm3": 5.25, "volume_Å3_per_atom": 14.21, "magnetic_order": "antiferromagnetic", "kind_of_order_is_decided_in_this_method": true, "net_moment_μB_per_formula_unit": 0.0, "dimensions_of_bonding": 3, "is_polar": false, "nearest_neighbours_Å": {"V–Al": 2.64, "V–V": 2.64}, "neighbours": {"V1": "8 V at 2.64 Å and 6 Al at 3.05 Å", "V2": "10 V (4 at 2.64 and 6 at 3.05 Å) and 4 Al at 2.64 Å", "Al": "14 V (8 at 2.64 and 6 at 3.05 Å)"}, "lowest_mixture_of_other_formulas": [{"formula": "V5Al", "space_group": "Cmmm", "share_of_atoms": 0.75, "formation_energy_eV_per_atom": -0.154, "structure_is_from": "OQMD"}, {"formula": "VAl", "space_group": "Cmmm", "share_of_atoms": 0.25, "formation_energy_eV_per_atom": -0.31, "structure_is_from": "the Materials Project"}], "energy_above_that_mixture_meV_per_atom": -85}, "measured": ["Measured on V3Al (A15, Pm-3n): band gap 0 eV (a metal, no gap).", "Measured on V3Al (phase not stated): band gap 0 eV (a metal, no gap)."], "structure": {"cell": {"a": 6.103}, "sites": [["V", "4a", 0, 0, 0], ["V", "8c", 0.25, 0.25, 0.25], ["Al", "4b", 0.5, 0.5, 0.5]], "relaxed_in": "r²SCAN", "before_relaxation": {"source": "a calculated one from the Alexandria database", "space_group": "Fm-3m", "cell": {"a": 6.059}, "sites": [["V", "4a", 0, 0, 0], ["V", "8c", 0.25, 0.25, 0.25], ["Al", "4b", 0.5, 0.5, 0.5]]}}, "notes_on_the_results": {"notes": ["Another structure of this formula, one built by analogy with a form of Ir₂VAl, in space group P4/mmm, lies 77 meV per atom above the crystal.", "The relaxed crystal is itself among the listed phases, one from our own calculations.", "The band gap is direct, at a point near k = (0.57, 0.57, 0). Here k is in the reciprocal axes of the conventional cell."]}, "run_times": {"relaxation_and_ground_state": ["The learned potential PET-OMat, first guess at the structure, which DFT may not use (4 atoms): 12 s on 4 vCPUs (AMD EPYC).", "r²SCAN single point, 13 runs: from 6 s (4 atoms, 8×8×8 k-mesh, light settings) to 20 s (8 atoms, 256 k-points, spin-polarised, light settings) on 4 vCPUs (Intel Xeon), summing to 2.4 min.", "r²SCAN relaxation, 6 runs (4 atoms): from 10 s (9×9×9 k-mesh, 5 steps) to 19 s (16×16×16 k-mesh, 4 steps) on 4 vCPUs (Intel Xeon), summing to 80 s.", "r²SCAN single point with band energies, 2 runs (4 atoms, 9×9×9 k-mesh, spin-polarised): 10 s (bands at 11 k-points) and 14 s (bands at 84 k-points) on 4 vCPUs (Intel Xeon).", "Together these used 17 vCPU-minutes."]}}